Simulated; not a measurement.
{"formula": "Cu4O3", "space_group": "I4_1/amd", "property": "Bader charges", "method": {"name": "r²SCAN, with Bader's analysis of the density", "program": "our DFT code", "known_error": "In our tests on over 100 crystals, our DFT code's and VASP's mean charges of an element differed by 0.01 e in the median, and by about 0.3 e at most, in perchlorates, where our DFT code's match a calculation with all the electrons."}, "notes": ["Sites are numbered by element in the order of the structure's list, and are given only where an element's atoms differ by 0.05 e or more.", "A Bader charge is not an oxidation state: in a salt it's usually smaller, and in an alloy it also counts how the atoms share the space.", "Our own script averages the atoms' charges, and gives any maximum of the density on a bond between two like atoms of a non-metal or metalloid to those atoms.", "The remaining notes are on the crystal's structure and ground state.", "r²SCAN binds monovalent Cu in oxides too weakly against divalent Cu and the metal, by about 0.1 eV for each Cu atom in our test against measurement. So it makes Cu₂O unstable against CuO and Cu, though the real one is stable.", "r²SCAN can choose the wrong magnetic order, or give one to a crystal that really has none."], "caution": "The crystal's structure or ground state is in some doubt; see the notes after the results.", "values": {"mean_charges_e": {"Cu": 0.84, "O": -1.12}, "charges_of_unlike_sites_e": {"Cu1": 1.09, "Cu2": 0.59}, "mean_basin_volumes_Å3": {"Cu": 12.6, "O": 10.8}}, "structure": {"origin_choice": 2, "cell": {"a": 5.799, "c": 9.845}, "sites": [["Cu", "8c", 0, 0, 0], ["Cu", "8d", 0, 0, 0.5], ["O", "4a", 0, 0.75, 0.125], ["O", "8e", 0, 0.25, 0.1366]], "relaxed_in": "r²SCAN", "starting_structure": "a measured one from the Crystallography Open Database"}, "ground_state": {"method": "r²SCAN", "program": "our DFT code", "energy_above_hull_meV_per_atom": 13, "magnetic_order": "antiferromagnetic"}, "notes_on_the_results": {"notes": ["The remaining notes are on the crystal's structure and ground state.", "In its magnetic order, a distortion strains the crystal by up to 0.4% and shifts atoms by up to 0.02 Å, which is averaged out in the structure that is given.", "Without a U, the gap in r²SCAN of a compound with moments on an open d shell can be several times too narrow."]}, "run_times": {"this_property": ["Our DFT code, r²SCAN single point with Bader charges (28 atoms, 128 k-points, spin-polarised): 81 s on 16 vCPUs (AMD EPYC)."]}}